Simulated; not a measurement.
{"formula": "Fe4CoRh", "space_group": "C2/m", "property": "relaxed structure and formation energy", "method": {"name": "r²SCAN", "program": "dft", "known_error": "On magnetic metals in our tests, it missed measured formation enthalpies by 0.08 eV per atom and volumes by 2% on average. Its competing phases and elements may have used any of our builds. Put on one zero, their energies agreed within 0.13 meV per atom in nine of ten, but about one magnetic run in fifty ended in another state."}, "notes": ["A learned potential took the relaxation's first steps, and DFT finished it. No distortion of lower symmetry was looked for, except any that an order of spins or orbitals brings, so the crystal may be unstable against one.", "The hull is built from a list of measured and predicted phases of these elements, in the same method. Most of those were relaxed by a learned potential and then loosely by DFT, which in a few left the potential's cell as it was.", "In our tests the cohesive energies of 22 transition metals missed by 0.4 eV per atom on average, and a compound carries its elements' errors in proportion.", "The states at the Fermi level are averaged over about 0.1 eV.", "A label such as Fe1 counts that element's sites, in the structure's order.", "The formation energy is relative to ferromagnetic bcc Fe, ferromagnetic fcc Co (lower in r²SCAN than its usual form) and fcc Rh.", "Our list of phases has no other structure of this formula, so none was compared.", "r²SCAN puts the magnetic metals Cr, Fe and Co too low in energy beside many of their compounds, so one that has been made can seem unstable, most of all where that element is among its competing phases. In our tests, the formation energies of CoSb, Co₂P, Zr₂Co, HfCo₂, FeGe, FeSi and Cr₃Si lay about 0.1 to 0.2 eV per atom above measured ones, but those of Pt's alloys with Cr or Fe (CrPt₃, FePt, FePt₃ and Fe₃Pt) lay about as far below.", "The calculation leaves out spin–orbit coupling, which is strong on Rh, and can change or remove the moments, and with them the order and any gap.", "r²SCAN can give a metal moments that are too large, or that the real one lacks, and can choose the wrong order."], "values": {"formation_energy_eV_per_atom": -0.167, "energy_above_hull_meV_per_atom": 18, "cohesive_energy_eV_per_atom": 4.97, "band_gap_eV": 0.0, "states_at_fermi_level_per_eV_per_atom": 0.45, "unenhanced_sommerfeld_coefficient_mJ_per_K2_per_mol_of_atoms": 1.07, "density_g_per_cm3": 8.72, "volume_Å3_per_atom": 12.23, "magnetic_order": "ferromagnetic", "kind_of_order_is_decided_in_this_method": true, "net_moment_μB_per_formula_unit": 14.45, "dimensions_of_bonding": 3, "is_polar": false, "nearest_neighbours_Å": {"Fe–Fe": 2.47, "Fe–Co": 2.48, "Fe–Rh": 2.54}, "neighbours": {"Fe1": "2 Co at 2.50 Å, 9 Fe at 2.51 to 2.98 Å and 3 Rh (2 at 2.55 and 1 at 2.92 Å)", "Fe2": "9 Fe at 2.47 to 2.98 Å, 2 Co at 2.48 Å and 2 Rh at 2.54 Å [1 more Co at 2.95 Å]", "Co": "8 Fe (4 at 2.48 and 4 at 2.50 Å), 2 Rh at 2.88 Å and 2 Co at 2.89 Å", "Rh": "10 Fe (4 at 2.54, 4 at 2.55 and 2 at 2.92 Å), 2 Co at 2.88 Å and 2 Rh at 2.89 Å"}, "lowest_mixture_of_other_formulas": [{"formula": "Fe3Rh", "space_group": "P4/mmm", "share_of_atoms": 0.524, "formation_energy_eV_per_atom": -0.165, "structure_is_from": "Alexandria"}, {"formula": "Fe9Co7", "space_group": "Pm-3m", "share_of_atoms": 0.381, "formation_energy_eV_per_atom": -0.205, "structure_is_from": "the Materials Project"}, {"formula": "Fe5Rh3", "space_group": "Cmmm", "share_of_atoms": 0.095, "formation_energy_eV_per_atom": -0.212, "structure_is_from": "Alexandria"}], "energy_above_that_mixture_meV_per_atom": 18}, "structure": {"cell": {"a": 9.27, "b": 2.886, "c": 5.766, "beta": 107.99}, "sites": [["Fe", "4i", 0.3317, 0, 0.6748], ["Fe", "4i", 0.3343, 0, 0.1585], ["Co", "2a", 0, 0, 0], ["Rh", "2c", 0, 0, 0.5]], "relaxed_in": "r²SCAN", "before_relaxation": {"source": "a calculated one from the Alexandria database", "space_group": "C2/m", "cell": {"a": 9.276, "b": 2.901, "c": 5.782, "beta": 108.15}, "sites": [["Fe", "4i", 0.3299, 0, 0.6739], ["Fe", "4i", 0.3324, 0, 0.1575], ["Co", "2a", 0, 0, 0], ["Rh", "2c", 0, 0, 0.5]]}}, "run_times": {"relaxation_and_ground_state": ["The learned potential PET-OMat, first guess at the structure, which DFT may not use (6 atoms): 14 s on 4 vCPUs (AMD EPYC).", "r²SCAN single point, 2 runs (6 atoms): 12 s (120 k-points, spin-polarised) and 14 s (756 k-points, light settings) on 4 vCPUs (AMD EPYC).", "r²SCAN single point, 31 runs (spin-polarised): from 6 s (6 atoms, 756 k-points, light settings) to 33 s (12 atoms, 392 k-points, light settings) on 16 vCPUs, summing to 8.1 min.", "r²SCAN relaxation, 5 runs (spin-polarised): from 16 s (6 atoms, 540 k-points, 6 steps) to 52 s (12 atoms, 264 k-points, 14 steps) on 16 vCPUs (AMD EPYC), summing to 2.4 min.", "r²SCAN single point with band energies, 2 runs (6 atoms, 1,152 k-points, bands at 401 k-points, spin-polarised): 19 to 23 s each on 16 vCPUs (AMD EPYC).", "Together these used 3.0 vCPU-hours."]}}